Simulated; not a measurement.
{"formula": "Ca2Zn2Ga3", "space_group": "C2/m", "property": "Bader charges", "method": {"name": "r²SCAN, with Bader's analysis of the density", "program": "our DFT code", "known_error": "In our tests on over 100 crystals, our DFT code's and VASP's mean charges of an element differed by 0.01 e in the median, and by about 0.3 e at most, in perchlorates, where our DFT code's match a calculation with all the electrons."}, "notes": ["Sites are numbered by element in the order of the structure's list, and are given only where an element's atoms differ by 0.05 e or more.", "A Bader charge is not an oxidation state: in a salt it's usually smaller, and in an alloy it also counts how the atoms share the space.", "Our own script averages the atoms' charges, and gives any maximum of the density on a bond between two like atoms of a non-metal or metalloid to those atoms.", "Electrons between the atoms, as in an electride, count as an atom's unless the density has a maximum there."], "structure": {"cell": {"a": 10.908, "b": 4.304, "c": 6.72, "beta": 116.67}, "sites": [["Ca", "4i", 0.3488, 0, 0.2262], ["Zn", "4i", 0.3519, 0, 0.7345], ["Ga", "2a", 0, 0, 0], ["Ga", "4i", 0.0913, 0, 0.4269]], "relaxed_in": "r²SCAN", "starting_structure": "a calculated one from the Alexandria database"}, "values": {"mean_charges_e": {"Ca": 1.32, "Zn": -0.46, "Ga": -0.58}, "charges_of_unlike_sites_e": {"Ga1": -0.65, "Ga2": -0.54}, "mean_basin_volumes_Å3": {"Ca": 14.8, "Zn": 21.5, "Ga": 22.8}}, "ground_state": {"method": "r²SCAN", "program": "our DFT code", "energy_above_hull_meV_per_atom": 105, "magnetic_order": "none"}, "run_times": {"this_property": ["Our DFT code, r²SCAN single point with Bader charges (7 atoms, 672 k-points): 9 s on 16 vCPUs (AMD EPYC)."]}}